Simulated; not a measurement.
{"material": "Nb₃Os on Si(110)", "family": "metallic compounds on silicon and germanium", "design": {"semiconductor": "Si", "face": "(110)", "contact": "Nb3Os"}, "name": "Nb₃Os on Si(110)", "semiconductor": "Si", "semiconductor_face": "(110)", "contact": "Nb3Os", "contact_structure": "relaxed from COD 1523064", "contact_space_group": "Pm-3n", "spin": "none, so any magnetic order is left out", "terminating_element": null, "segregated_element": null, "method": "Periodic cells of alternating semiconductor and contact, each with two interfaces and its own orientation of the contact, which takes the strain. The learned potential PET-MAD chose each cell's endings and arrangement. Our DFT code then relaxed all but the semiconductor's middle in r²SCAN (PAW, 480 eV). A barrier joins r²SCAN's Fermi level to the bulk's HSE06 band edges through the electrostatic potential in that middle, with spin–orbit coupling in the valence edge. It and the interface energy are means of the cell's two interfaces. The interface energy is against the bulk semiconductor and the strained contact, whose strain energy is the learned potential's, at the chemical potentials given, which are in the middle of any range that is left free, and against the pure element for any added atoms. That with no reservoir has each cell at the potentials that favour it least, of those that the two crystals allow. A relaxation has settled once its forces are under 0.12 eV/Å and the next step promises under 0.03 eV, or once they are under 0.35 eV/Å and two steps have gained under 0.03 eV.", "check_against_measurements": {"summary": "This method failed its comparison with measurements on such contacts. Against published barriers of 12 compound contacts on Si and Ge, half of them sputtered nitrides and most with one reading, it was 0.30 eV off (root mean square). The difference between two contacts was 0.36 eV off, which is worse than the 0.26 eV of predicting none, and had the right sign in only 7 of 18 pairs that differ by 0.2 eV or more. Three of the nitrides, including the worst miss, had an amorphous layer at the interface, which the calculation lacks, but it fails without them too. SiGe and interface energies are unchecked. So these values are this method's, and aren't known to be a real contact's.", "properties": {}}, "notes": ["every interface is clean and at 0 K; the search lets the outer 3 to 4 Å of each crystal mix, which for a reactive metal can take up most or all of the contact, as that may be only 11 Å thick", "the search is short and can miss the lowest arrangement, and the barriers have no image lowering or band bending", "the k-mesh is shifted to leave out the zone's centre, so states at a band's very edge aren't sampled; a negative barrier means that the Fermi level lies in the band, and its size is rough", "VASP supplied the band edges' small steps from the k-mesh to the true extrema, and the spin–orbit shift"], "caution": "Some of these results are doubtful; see the notes after them.", "electron_barrier_eV": 0.39, "hole_barrier_eV": 0.73, "hse06_band_gap_eV": 1.12, "interface_energy_J_per_m2": 0.25, "interface_energy_with_no_reservoir_J_per_m2": 0.36, "values_are": "means over the cells", "cells_without_a_result": 0, "barrier_standard_error_eV": 0.07, "barrier_standard_error_is": "from the 0.14 eV by which such a contact's cells usually scatter", "chemical_potentials_against_the_elements_eV": {"Si": 0.0, "Nb": -0.2, "Os": -0.61}, "cells": [{"contact_face": "(100)", "contact_strains_percent": [5.7, -0.4], "area_angstrom2": 83.7, "formula": "Nb60Os18Si104", "electron_barrier_eV": 0.45, "hole_barrier_eV": 0.67, "interface_energy_J_per_m2": 0.27, "depth_of_the_deepest_atom_whose_bonding_differs_from_the_bulks_angstrom": 4.0, "k_mesh": [6, 2, 1], "largest_force_eV_per_angstrom": 0.118, "relaxation_settled": true, "thickest_mixed_layer_angstrom": 2.2, "contact_atoms": 78, "contact_atoms_over_3.6_angstrom_from_the_semiconductors": 51, "structure_from_the_learned_potential": {"lattice_angstrom": [[0.0, 5.44, 0.0], [-15.386, 0.0, 0.0], [-0.158, 2.169, 40.115]], "species": ["Nb", "Nb", "Nb", "Nb", "Nb", "Os", "Nb", "Os", "Os", "Nb", "Nb", "Nb", "Nb", "Nb", "Nb", "Si", "Si", "Si", "Si", "Si", "Si", "Si", "Si", "Nb", "Si", "Si", "Si", "Si", "Si", "Si", "Si", "Si", "Si", "Si", "Si", "Si", "Si", "Si", "Si", "Si", "Si", "Si", "Si", "Si", "Si", "Si", "Si", "Si", "Si", "Si", "Si", "Si", "Si", "Si", "Si", "Si", "Si", "Si", "Si", "Si", "Si", "Si", "Si", "Si", "Si", "Si", "Si", "Si", "Si", "Si", "Si", "Si", "Si", "Si", "Si", "Si", "Si", "Si", "Si", "Si", "Si", "Si", "Si", "Si", "Si", "Si", "Si", "Si", "Si", "Si", "Si", "Si", "Si", "Si", "Si", "Si", "Si", "Si", "Si", "Si", "Si", "Si", "Si", "Si", "Si", "Si", "Si", "Nb", "Si", "Si", "Si", "Si", "Si", "Nb", "Si", "Si", "Si", "Si", "Si", "Si", "Si", "Si", "Nb", "Nb", "Nb", "Nb", "Nb", "Nb", "Nb", "Os", "Os", "Os", "Nb", "Nb", "Nb", "Nb", "Nb", "Os", "Os", "Os", "Nb", "Nb", "Nb", "Nb", "Nb", "Nb", "Nb", "Nb", "Nb", "Os", "Os", "Os", "Nb", "Nb", "Nb", "Nb", "Nb", "Nb", "Nb", "Nb", "Nb", "Os", "Os", "Os", "Nb", "Nb", "Nb", "Nb", "Nb", "Nb", "Nb", "Nb", "Nb", "Os", "Os", "Os", "Nb", "Nb", "Nb", "Nb", "Nb", "Nb"], "cartesian_positions_angstrom": [[-15.306, 4.689, -14.989], [-10.178, 4.731, -14.977], [-5.039, 4.707, -14.961], [-12.731, 3.368, -13.912], [-7.607, 3.403, -13.9], [-10.145, 2.007, -13.838], [-2.52, 3.332, -13.855], [-15.298, 1.912, -13.799], [-5.044, 1.973, -13.774], [-12.74, 0.635, -13.738], [-2.462, 0.597, -13.719], [-7.614, 0.658, -13.7], [-10.259, 4.698, -12.331], [-5.03, 4.723, -12.322], [-15.266, 4.556, -12.281], [-11.471, 2.203, -11.841], [-6.345, 2.267, -11.785], [-1.237, 2.204, -11.786], [-8.934, 2.25, -11.748], [-13.976, 2.188, -11.745], [-2.424, 4.482, -11.539], [-12.76, 4.524, -11.553], [-7.644, 4.558, -11.539], [-3.794, 2.013, -11.337], [-3.868, 5.245, -9.771], [-0.013, 5.328, -9.747], [-11.546, 0.019, -9.703], [-9.514, 1.299, -9.644], [-5.748, 1.396, -9.577], [-1.873, 1.346, -9.572], [-13.529, 1.348, -9.568], [-7.601, 5.419, -9.401], [-0.004, 4.093, -7.738], [-9.64, 2.72, -7.736], [-11.54, 4.098, -7.747], [-3.828, 4.101, -7.699], [-13.468, 2.762, -7.705], [-1.915, 2.743, -7.68], [-5.73, 2.737, -7.642], [-7.68, 4.002, -7.597], [-13.453, 1.366, -5.791], [-9.623, 1.366, -5.791], [-5.758, 1.344, -5.757], [-1.92, 1.368, -5.768], [-11.53, -0.002, -5.79], [-7.7, 0.01, -5.747], [-3.836, 0.014, -5.766], [0.001, 0.007, -5.795], [-11.539, 4.08, -3.846], [-7.693, 4.08, -3.846], [-3.846, 4.08, -3.846], [0.0, 4.08, -3.846], [-9.616, 2.72, -3.846], [-5.77, 2.72, -3.846], [-1.923, 2.72, -3.846], [-13.462, 2.72, -3.846], [-9.616, 1.36, -1.923], [-5.77, 1.36, -1.923], [-1.923, 1.36, -1.923], [-13.462, 1.36, -1.923], [-7.693, 0.0, -1.923], [-3.846, 0.0, -1.923], [0.0, 0.0, -1.923], [-11.539, 0.0, -1.923], [-7.693, 4.08, 0.0], [-3.846, 4.08, 0.0], [0.0, 4.08, 0.0], [-11.539, 4.08, 0.0], [-5.77, 2.72, 0.0], [-1.923, 2.72, 0.0], [-13.462, 2.72, 0.0], [-9.616, 2.72, 0.0], [-5.77, 1.36, 1.923], [-1.923, 1.36, 1.923], [-13.462, 1.36, 1.923], [-9.616, 1.36, 1.923], [-3.846, 0.0, 1.923], [0.0, 0.0, 1.923], [-11.539, 0.0, 1.923], [-7.693, 0.0, 1.923], [-3.846, 4.08, 3.846], [0.0, 4.08, 3.846], [-11.539, 4.08, 3.846], [-7.693, 4.08, 3.846], [-1.923, 2.72, 3.846], [-13.462, 2.72, 3.846], [-9.616, 2.72, 3.846], [-5.77, 2.72, 3.846], [-1.953, 1.397, 5.831], [-13.477, 1.399, 5.819], [-9.62, 1.318, 5.734], [-5.719, 1.336, 5.754], [-0.018, 0.034, 5.768], [-11.564, 0.034, 5.744], [-7.665, 0.012, 5.723], [-3.834, -0.034, 5.813], [-7.691, 3.937, 7.48], [-15.393, 4.111, 7.682], [-11.509, 4.171, 7.673], [-9.611, 2.652, 7.631], [-5.758, 2.663, 7.682], [-1.955, 2.788, 7.781], [-3.903, 4.13, 7.824], [-13.462, 2.753, 7.788], [-7.643, 5.026, 9.48], [-0.112, 5.454, 9.588], [-6.108, 1.4, 9.67], [-11.388, 2.7, 9.679], [-2.014, 1.471, 9.766], [-9.112, 1.421, 9.723], [-4.052, 0.079, 9.821], [-13.648, 1.428, 9.84], [-11.56, 0.023, 9.919], [-7.692, 2.959, 11.347], [-0.03, 3.964, 11.441], [-5.222, 4.028, 11.479], [-10.179, 4.122, 11.53], [-2.744, 2.765, 11.768], [-12.857, 2.795, 11.838], [-7.837, 0.229, 11.903], [-2.65, 5.425, 11.874], [-12.953, 0.039, 11.938], [-0.088, 1.307, 12.089], [-10.396, 1.438, 12.26], [-5.163, 1.42, 12.28], [-6.476, 4.196, 13.791], [-1.353, 4.064, 13.77], [-9.039, 4.178, 13.834], [-14.188, 4.096, 13.808], [-2.629, 1.412, 13.808], [-7.761, 1.512, 13.898], [-12.907, 1.454, 13.866], [-3.961, 4.14, 13.888], [-11.564, 4.19, 13.904], [-0.084, 1.381, 14.933], [-5.215, 1.451, 14.982], [-10.313, 1.459, 14.985], [-10.333, 4.164, 16.312], [-5.2, 4.157, 16.302], [-0.086, 4.129, 16.272], [-7.756, 2.807, 16.298], [-2.621, 2.762, 16.294], [-12.916, 2.778, 16.306], [-7.761, 0.092, 16.323], [-2.626, 0.06, 16.286], [-12.917, 0.074, 16.305], [-10.334, 1.435, 17.535], [-5.193, 1.429, 17.538], [-0.082, 1.423, 17.519], [-7.763, 1.429, 18.825], [-2.638, 1.418, 18.812], [-12.902, 1.422, 18.816], [-9.049, 4.15, 18.81], [-3.915, 4.146, 18.808], [-14.187, 4.143, 18.805], [-11.618, 4.152, 18.811], [-6.476, 4.15, 18.813], [-1.354, 4.144, 18.804], [-10.333, 1.432, 20.062], [-5.2, 1.428, 20.067], [-0.082, 1.424, 20.054], [-10.33, 4.147, 21.306], [-5.198, 4.142, 21.32], [-0.078, 4.139, 21.31], [-7.762, 2.782, 21.321], [-2.64, 2.776, 21.324], [-12.901, 2.778, 21.314], [-7.764, 0.07, 21.326], [-2.643, 0.063, 21.33], [-12.902, 0.068, 21.318], [-10.33, 1.431, 22.59], [-5.202, 1.42, 22.603], [-0.077, 1.416, 22.595], [-7.765, 1.448, 23.836], [-2.638, 1.43, 23.838], [-12.898, 1.441, 23.823], [-9.048, 4.14, 23.818], [-3.921, 4.124, 23.848], [-14.185, 4.123, 23.824], [-11.614, 4.139, 23.814], [-6.479, 4.129, 23.837], [-1.349, 4.13, 23.84]]}, "structure_relaxed_in_r2scan": {"lattice_angstrom": [[0.0, 5.44, 0.0], [-15.386, 0.0, 0.0], [-0.189, 2.208, 40.147]], "species": ["Nb", "Nb", "Nb", "Nb", "Nb", "Os", "Nb", "Os", "Os", "Nb", "Nb", "Nb", "Nb", "Nb", "Nb", "Si", "Si", "Si", "Si", "Si", "Si", "Si", "Si", "Nb", "Si", "Si", "Si", "Si", "Si", "Si", "Si", "Si", "Si", "Si", "Si", "Si", "Si", "Si", "Si", "Si", "Si", "Si", "Si", "Si", "Si", "Si", "Si", "Si", "Si", "Si", "Si", "Si", "Si", "Si", "Si", "Si", "Si", "Si", "Si", "Si", "Si", "Si", "Si", "Si", "Si", "Si", "Si", "Si", "Si", "Si", "Si", "Si", "Si", "Si", "Si", "Si", "Si", "Si", "Si", "Si", "Si", "Si", "Si", "Si", "Si", "Si", "Si", "Si", "Si", "Si", "Si", "Si", "Si", "Si", "Si", "Si", "Si", "Si", "Si", "Si", "Si", "Si", "Si", "Si", "Si", "Si", "Si", "Nb", "Si", "Si", "Si", "Si", "Si", "Nb", "Si", "Si", "Si", "Si", "Si", "Si", "Si", "Si", "Nb", "Nb", "Nb", "Nb", "Nb", "Nb", "Nb", "Os", "Os", "Os", "Nb", "Nb", "Nb", "Nb", "Nb", "Os", "Os", "Os", "Nb", "Nb", "Nb", "Nb", "Nb", "Nb", "Nb", "Nb", "Nb", "Os", "Os", "Os", "Nb", "Nb", "Nb", "Nb", "Nb", "Nb", "Nb", "Nb", "Nb", "Os", "Os", "Os", "Nb", "Nb", "Nb", "Nb", "Nb", "Nb", "Nb", "Nb", "Nb", "Os", "Os", "Os", "Nb", "Nb", "Nb", "Nb", "Nb", "Nb"], "cartesian_positions_angstrom": [[-15.292, 4.637, -14.946], [-10.154, 4.691, -14.964], [-5.011, 4.673, -14.927], [-12.729, 3.369, -13.916], [-7.584, 3.405, -13.936], [-10.126, 1.968, -13.837], [-2.493, 3.289, -13.847], [-15.266, 1.884, -13.776], [-5.016, 1.92, -13.752], [-12.72, 0.648, -13.732], [-2.436, 0.576, -13.684], [-7.584, 0.673, -13.669], [-10.172, 4.651, -12.394], [-5.002, 4.676, -12.328], [-15.23, 4.537, -12.27], [-11.463, 2.239, -11.847], [-6.365, 2.262, -11.741], [-1.198, 2.219, -11.736], [-8.883, 2.214, -11.74], [-13.938, 2.156, -11.713], [-2.392, 4.408, -11.519], [-12.698, 4.505, -11.528], [-7.608, 4.498, -11.518], [-3.772, 1.98, -11.327], [-3.879, 5.226, -9.833], [0.006, 5.306, -9.71], [-11.568, 0.029, -9.653], [-9.53, 1.308, -9.649], [-5.773, 1.426, -9.56], [-1.848, 1.305, -9.574], [-13.551, 1.34, -9.529], [-7.603, 5.411, -9.396], [-0.03, 4.065, -7.72], [-9.651, 2.706, -7.726], [-11.55, 4.092, -7.726], [-3.846, 4.121, -7.72], [-13.477, 2.753, -7.681], [-1.951, 2.722, -7.697], [-5.751, 2.754, -7.63], [-7.704, 4.014, -7.578], [-13.467, 1.361, -5.779], [-9.639, 1.365, -5.781], [-5.761, 1.349, -5.753], [-1.928, 1.368, -5.769], [-11.545, -0.006, -5.783], [-7.71, 0.019, -5.741], [-3.839, 0.01, -5.772], [-0.01, -0.002, -5.793], [-11.539, 4.08, -3.846], [-7.693, 4.08, -3.846], [-3.846, 4.08, -3.846], [0.0, 4.08, -3.846], [-9.616, 2.72, -3.846], [-5.77, 2.72, -3.846], [-1.923, 2.72, -3.846], [-13.462, 2.72, -3.846], [-9.616, 1.36, -1.923], [-5.77, 1.36, -1.923], [-1.923, 1.36, -1.923], [-13.462, 1.36, -1.923], [-7.693, 0.0, -1.923], [-3.846, 0.0, -1.923], [0.0, 0.0, -1.923], [-11.539, 0.0, -1.923], [-7.693, 4.08, 0.0], [-3.846, 4.08, 0.0], [0.0, 4.08, 0.0], [-11.539, 4.08, 0.0], [-5.77, 2.72, 0.0], [-1.923, 2.72, 0.0], [-13.462, 2.72, 0.0], [-9.616, 2.72, 0.0], [-5.77, 1.36, 1.923], [-1.923, 1.36, 1.923], [-13.462, 1.36, 1.923], [-9.616, 1.36, 1.923], [-3.846, 0.0, 1.923], [0.0, 0.0, 1.923], [-11.539, 0.0, 1.923], [-7.693, 0.0, 1.923], [-3.846, 4.08, 3.846], [0.0, 4.08, 3.846], [-11.539, 4.08, 3.846], [-7.693, 4.08, 3.846], [-1.923, 2.72, 3.846], [-13.462, 2.72, 3.846], [-9.616, 2.72, 3.846], [-5.77, 2.72, 3.846], [-1.938, 1.404, 5.822], [-13.468, 1.429, 5.834], [-9.616, 1.303, 5.698], [-5.714, 1.348, 5.746], [0.004, 0.054, 5.769], [-11.565, 0.043, 5.744], [-7.654, 0.025, 5.708], [-3.828, -0.02, 5.809], [-7.669, 3.928, 7.44], [-15.37, 4.16, 7.695], [-11.471, 4.163, 7.656], [-9.59, 2.656, 7.546], [-5.743, 2.643, 7.69], [-1.931, 2.838, 7.746], [-3.908, 4.149, 7.821], [-13.438, 2.797, 7.796], [-7.66, 4.986, 9.46], [-0.142, 5.527, 9.592], [-6.181, 1.39, 9.657], [-11.28, 2.718, 9.722], [-2.048, 1.544, 9.701], [-9.09, 1.392, 9.587], [-4.044, 0.118, 9.829], [-13.585, 1.403, 9.846], [-11.536, 0.05, 9.988], [-7.759, 2.91, 11.304], [-0.094, 3.998, 11.435], [-5.246, 3.948, 11.469], [-10.197, 4.129, 11.568], [-2.743, 2.71, 11.726], [-12.902, 2.75, 11.797], [-7.882, 0.18, 11.856], [-2.757, 5.322, 11.864], [-12.902, 0.032, 11.96], [-0.009, 1.361, 12.134], [-10.417, 1.367, 12.238], [-5.196, 1.334, 12.272], [-6.529, 4.101, 13.779], [-1.375, 4.05, 13.762], [-9.038, 4.115, 13.868], [-14.18, 4.088, 13.761], [-2.646, 1.378, 13.772], [-7.787, 1.445, 13.885], [-12.893, 1.454, 13.895], [-3.986, 4.051, 13.871], [-11.579, 4.122, 13.941], [-0.073, 1.365, 14.884], [-5.234, 1.376, 14.937], [-10.314, 1.412, 14.973], [-10.348, 4.127, 16.34], [-5.2, 4.111, 16.3], [-0.102, 4.109, 16.251], [-7.77, 2.76, 16.324], [-2.633, 2.718, 16.28], [-12.926, 2.75, 16.331], [-7.768, 0.041, 16.329], [-2.638, 0.015, 16.262], [-12.922, 0.046, 16.298], [-10.339, 1.409, 17.545], [-5.203, 1.4, 17.521], [-0.092, 1.386, 17.495], [-7.768, 1.403, 18.835], [-2.647, 1.395, 18.805], [-12.914, 1.396, 18.82], [-9.057, 4.127, 18.845], [-3.922, 4.12, 18.812], [-14.201, 4.12, 18.823], [-11.634, 4.132, 18.834], [-6.478, 4.118, 18.833], [-1.362, 4.117, 18.805], [-10.342, 1.411, 20.076], [-5.204, 1.397, 20.084], [-0.095, 1.402, 20.066], [-10.338, 4.133, 21.348], [-5.204, 4.127, 21.351], [-0.086, 4.127, 21.344], [-7.764, 2.763, 21.341], [-2.645, 2.759, 21.344], [-12.913, 2.762, 21.339], [-7.766, 0.047, 21.352], [-2.648, 0.044, 21.342], [-12.913, 0.046, 21.336], [-10.338, 1.426, 22.635], [-5.202, 1.416, 22.648], [-0.095, 1.4, 22.635], [-7.776, 1.427, 23.886], [-2.643, 1.419, 23.886], [-12.919, 1.429, 23.874], [-9.048, 4.108, 23.843], [-3.923, 4.116, 23.89], [-14.203, 4.099, 23.846], [-11.624, 4.131, 23.846], [-6.476, 4.124, 23.866], [-1.36, 4.111, 23.882]]}}, {"contact_face": "(210)", "contact_strains_percent": [5.7, 0.3], "area_angstrom2": 62.8, "formula": "Nb37Os11Si79", "electron_barrier_eV": 0.38, "hole_barrier_eV": 0.73, "interface_energy_J_per_m2": 0.32, "rough_electron_barriers_at_the_semiconductors_upper_and_lower_faces_from_the_field_in_its_middle_eV": [0.22, 0.55], "depth_of_the_deepest_atom_whose_bonding_differs_from_the_bulks_angstrom": 3.9, "k_mesh": [6, 2, 1], "largest_force_eV_per_angstrom": 0.094, "relaxation_settled": true, "thickest_mixed_layer_angstrom": 2.4, "contact_atoms": 48, "contact_atoms_over_3.6_angstrom_from_the_semiconductors": 25, "structure_from_the_learned_potential": {"lattice_angstrom": [[0.0, 5.44, 0.0], [-11.539, 0.0, 0.0], [5.303, 1.329, 37.2]], "species": ["Nb", "Os", "Nb", "Nb", "Nb", "Nb", "Os", "Nb", "Nb", "Nb", "Nb", "Si", "Os", "Nb", "Si", "Si", "Si", "Si", "Si", "Si", "Nb", "Nb", "Si", "Si", "Si", "Si", "Si", "Si", "Si", "Si", "Si", "Si", "Si", "Si", "Si", "Si", "Si", "Si", "Si", "Si", "Si", "Si", "Si", "Si", "Si", "Si", "Si", "Si", "Si", "Si", "Si", "Si", "Si", "Si", "Si", "Si", "Si", "Si", "Si", "Si", "Si", "Si", "Si", "Si", "Si", "Si", "Si", "Si", "Si", "Si", "Si", "Si", "Si", "Si", "Si", "Si", "Si", "Si", "Si", "Si", "Si", "Si", "Si", "Si", "Si", "Si", "Si", "Si", "Nb", "Si", "Si", "Si", "Si", "Si", "Nb", "Nb", "Si", "Nb", "Nb", "Os", "Nb", "Os", "Nb", "Nb", "Nb", "Nb", "Os", "Nb", "Nb", "Os", "Nb", "Nb", "Nb", "Os", "Nb", "Nb", "Nb", "Os", "Nb", "Nb", "Nb", "Os", "Nb", "Nb", "Nb", "Os", "Nb"], "cartesian_positions_angstrom": [[-3.334, 2.906, -16.316], [-9.101, 4.161, -16.272], [-0.451, 4.215, -16.184], [-6.173, 4.171, -16.226], [-3.307, 0.157, -16.112], [-7.898, 1.451, -15.725], [-0.992, 1.478, -15.192], [-5.5, 1.36, -14.392], [-7.471, 4.216, -14.023], [-10.15, 5.448, -13.993], [-10.237, 2.734, -14.002], [-3.011, 2.017, -13.938], [-4.578, 3.998, -13.981], [-1.565, 4.18, -13.659], [-7.944, 1.374, -13.135], [-0.681, 1.105, -12.857], [-3.483, 0.127, -12.513], [-6.176, 2.878, -12.264], [-11.157, 4.416, -11.74], [-8.573, 4.645, -11.75], [-5.95, 5.461, -11.705], [-3.863, 2.645, -11.514], [-9.567, 2.514, -11.498], [-1.276, 2.755, -11.384], [-3.853, 5.177, -9.857], [-5.537, 1.522, -9.662], [-11.524, 0.026, -9.62], [-7.628, 0.076, -9.645], [-1.996, 1.332, -9.611], [-9.595, 1.358, -9.502], [-3.831, 4.093, -7.715], [-7.659, 4.104, -7.736], [-0.032, 4.067, -7.717], [-5.743, 2.729, -7.673], [-1.952, 2.685, -7.674], [-9.609, 2.782, -7.67], [-1.927, 1.349, -5.749], [-9.608, 1.366, -5.777], [-5.762, 1.355, -5.759], [-0.004, 0.002, -5.783], [-7.68, 0.008, -5.779], [-3.846, 0.001, -5.774], [0.0, 4.08, -3.846], [-7.693, 4.08, -3.846], [-3.846, 4.08, -3.846], [-9.616, 2.72, -3.846], [-5.77, 2.72, -3.846], [-1.923, 2.72, -3.846], [-9.616, 1.36, -1.923], [-5.77, 1.36, -1.923], [-1.923, 1.36, -1.923], [-7.693, 0.0, -1.923], [-3.846, 0.0, -1.923], [0.0, 0.0, -1.923], [-7.693, 4.08, 0.0], [-3.846, 4.08, 0.0], [0.0, 4.08, 0.0], [-5.77, 2.72, 0.0], [-1.923, 2.72, 0.0], [-9.616, 2.72, 0.0], [-5.77, 1.36, 1.923], [-1.923, 1.36, 1.923], [-9.616, 1.36, 1.923], [-3.846, 0.0, 1.923], [0.0, 0.0, 1.923], [-7.693, 0.0, 1.923], [-3.846, 4.08, 3.846], [0.0, 4.08, 3.846], [-7.693, 4.08, 3.846], [-1.923, 2.72, 3.846], [-9.616, 2.72, 3.846], [-5.77, 2.72, 3.846], [-1.893, 1.354, 5.743], [-9.622, 1.338, 5.793], [-5.755, 1.334, 5.734], [0.02, -0.041, 5.798], [-7.688, 0.017, 5.742], [-3.829, 0.009, 5.758], [-7.725, 4.022, 7.586], [-5.813, 2.675, 7.634], [-1.961, 2.818, 7.587], [-3.922, 4.099, 7.672], [-9.653, 2.527, 7.815], [-11.503, 4.11, 7.813], [-11.544, 0.502, 9.522], [-2.202, 1.39, 9.387], [-5.895, 1.449, 9.624], [-6.717, 4.711, 9.624], [-9.365, 4.212, 9.709], [-4.034, -0.119, 9.716], [-9.392, 1.485, 10.108], [-0.176, 3.933, 10.835], [-2.876, 3.036, 10.919], [-7.304, 2.927, 11.146], [-2.147, 0.058, 11.693], [-7.733, 0.211, 11.792], [-0.664, 2.145, 12.111], [-5.03, 4.226, 11.966], [-4.952, 1.505, 12.039], [-10.661, 0.317, 11.927], [-9.699, 2.942, 12.39], [-2.688, 2.771, 13.276], [-7.3, 2.872, 13.696], [-8.984, 0.151, 14.16], [-0.323, 4.103, 14.164], [-3.208, 0.037, 14.209], [-6.11, 0.115, 14.225], [-0.298, 1.342, 14.439], [-4.967, 2.81, 14.825], [-9.558, 2.824, 15.327], [-2.626, 2.779, 15.953], [-4.387, 0.072, 16.458], [-7.265, 1.452, 16.46], [-1.486, 0.028, 16.505], [-7.268, 4.188, 16.46], [-10.096, 0.052, 16.459], [-0.309, 2.828, 17.074], [-4.952, 2.798, 17.603], [-9.557, 2.782, 18.163], [-11.283, 0.1, 18.733], [-2.624, 1.428, 18.729], [-8.396, 0.114, 18.73], [-2.63, 4.163, 18.73], [-5.52, 0.085, 18.75], [-7.257, 2.812, 19.285], [-0.31, 2.781, 19.882], [-4.934, 2.79, 20.382]]}, "structure_relaxed_in_r2scan": {"lattice_angstrom": [[0.0, 5.44, 0.0], [-11.539, 0.0, 0.0], [5.292, 1.284, 37.239]], "species": ["Nb", "Os", "Nb", "Nb", "Nb", "Nb", "Os", "Nb", "Nb", "Nb", "Nb", "Si", "Os", "Nb", "Si", "Si", "Si", "Si", "Si", "Si", "Nb", "Nb", "Si", "Si", "Si", "Si", "Si", "Si", "Si", "Si", "Si", "Si", "Si", "Si", "Si", "Si", "Si", "Si", "Si", "Si", "Si", "Si", "Si", "Si", "Si", "Si", "Si", "Si", "Si", "Si", "Si", "Si", "Si", "Si", "Si", "Si", "Si", "Si", "Si", "Si", "Si", "Si", "Si", "Si", "Si", "Si", "Si", "Si", "Si", "Si", "Si", "Si", "Si", "Si", "Si", "Si", "Si", "Si", "Si", "Si", "Si", "Si", "Si", "Si", "Si", "Si", "Si", "Si", "Nb", "Si", "Si", "Si", "Si", "Si", "Nb", "Nb", "Si", "Nb", "Nb", "Os", "Nb", "Os", "Nb", "Nb", "Nb", "Nb", "Os", "Nb", "Nb", "Os", "Nb", "Nb", "Nb", "Os", "Nb", "Nb", "Nb", "Os", "Nb", "Nb", "Nb", "Os", "Nb", "Nb", "Nb", "Os", "Nb"], "cartesian_positions_angstrom": [[-3.368, 2.933, -16.343], [-9.129, 4.192, -16.239], [-0.514, 4.238, -16.172], [-6.227, 4.205, -16.226], [-3.342, 0.192, -16.162], [-7.904, 1.502, -15.711], [-1.022, 1.509, -15.187], [-5.493, 1.408, -14.39], [-7.459, 4.26, -14.001], [-10.184, 5.462, -14.013], [-10.261, 2.769, -13.987], [-3.046, 2.073, -13.951], [-4.581, 4.11, -14.006], [-1.604, 4.216, -13.692], [-7.914, 1.392, -13.107], [-0.71, 1.091, -12.85], [-3.465, 0.183, -12.473], [-6.176, 2.934, -12.231], [-11.157, 4.441, -11.749], [-8.6, 4.697, -11.751], [-5.934, 5.541, -11.678], [-3.853, 2.712, -11.538], [-9.49, 2.527, -11.501], [-1.26, 2.755, -11.4], [-3.826, 5.056, -9.829], [-5.394, 1.518, -9.657], [-11.558, 0.06, -9.629], [-7.62, 0.103, -9.651], [-2.077, 1.321, -9.606], [-9.597, 1.363, -9.506], [-3.842, 4.046, -7.673], [-7.647, 4.097, -7.762], [-0.053, 4.069, -7.738], [-5.749, 2.687, -7.654], [-1.958, 2.66, -7.663], [-9.614, 2.795, -7.674], [-1.916, 1.341, -5.741], [-9.611, 1.365, -5.786], [-5.773, 1.334, -5.747], [-0.001, -0.013, -5.792], [-7.689, -0.016, -5.793], [-3.84, -0.007, -5.769], [0.0, 4.08, -3.846], [-7.693, 4.08, -3.846], [-3.846, 4.08, -3.846], [-9.616, 2.72, -3.846], [-5.77, 2.72, -3.846], [-1.923, 2.72, -3.846], [-9.616, 1.36, -1.923], [-5.77, 1.36, -1.923], [-1.923, 1.36, -1.923], [-7.693, 0.0, -1.923], [-3.846, 0.0, -1.923], [0.0, 0.0, -1.923], [-7.693, 4.08, 0.0], [-3.846, 4.08, 0.0], [0.0, 4.08, 0.0], [-5.77, 2.72, 0.0], [-1.923, 2.72, 0.0], [-9.616, 2.72, 0.0], [-5.77, 1.36, 1.923], [-1.923, 1.36, 1.923], [-9.616, 1.36, 1.923], [-3.846, 0.0, 1.923], [0.0, 0.0, 1.923], [-7.693, 0.0, 1.923], [-3.846, 4.08, 3.846], [0.0, 4.08, 3.846], [-7.693, 4.08, 3.846], [-1.923, 2.72, 3.846], [-9.616, 2.72, 3.846], [-5.77, 2.72, 3.846], [-1.877, 1.367, 5.748], [-9.611, 1.34, 5.788], [-5.745, 1.329, 5.72], [0.021, -0.04, 5.818], [-7.68, 0.008, 5.762], [-3.813, 0.022, 5.751], [-7.678, 4.051, 7.631], [-5.774, 2.716, 7.583], [-1.946, 2.795, 7.611], [-3.884, 4.117, 7.663], [-9.623, 2.552, 7.813], [-11.498, 4.108, 7.835], [-11.579, 0.433, 9.563], [-2.236, 1.353, 9.393], [-5.901, 1.547, 9.594], [-6.67, 4.779, 9.692], [-9.349, 4.177, 9.732], [-4.118, -0.187, 9.745], [-9.426, 1.452, 10.087], [-0.189, 3.856, 10.846], [-2.864, 3.007, 10.917], [-7.387, 2.905, 11.121], [-2.166, 0.026, 11.686], [-7.806, 0.162, 11.832], [-0.698, 2.086, 12.128], [-5.054, 4.186, 11.966], [-4.964, 1.445, 12.025], [-10.69, 0.249, 11.975], [-9.746, 2.901, 12.414], [-2.71, 2.785, 13.283], [-7.332, 2.812, 13.694], [-8.986, 0.112, 14.176], [-0.343, 4.085, 14.212], [-3.195, 0.036, 14.205], [-6.138, 0.091, 14.226], [-0.315, 1.34, 14.467], [-4.989, 2.812, 14.806], [-9.556, 2.808, 15.36], [-2.682, 2.775, 15.978], [-4.402, 0.061, 16.462], [-7.262, 1.433, 16.489], [-1.507, 0.033, 16.536], [-7.272, 4.162, 16.488], [-10.117, 0.05, 16.485], [-0.35, 2.812, 17.106], [-4.976, 2.785, 17.63], [-9.584, 2.768, 18.179], [-11.322, 0.073, 18.764], [-2.679, 1.417, 18.766], [-8.43, 0.088, 18.75], [-2.68, 4.146, 18.758], [-5.552, 0.072, 18.786], [-7.272, 2.785, 19.309], [-0.372, 2.772, 19.903], [-4.976, 2.77, 20.438]]}}, {"contact_face": "(100)", "contact_strains_percent": [5.7, -0.4], "area_angstrom2": 83.7, "formula": "Nb56Os17Si106", "electron_barrier_eV": 0.37, "hole_barrier_eV": 0.75, "interface_energy_J_per_m2": 0.38, "rough_electron_barriers_at_the_semiconductors_upper_and_lower_faces_from_the_field_in_its_middle_eV": [0.47, 0.27], "k_mesh": [4, 4, 1], "largest_force_eV_per_angstrom": 0.114, "relaxation_settled": true, "thickest_mixed_layer_angstrom": 2.2, "contact_atoms": 73, "contact_atoms_over_3.6_angstrom_from_the_semiconductors": 42, "structure_from_the_learned_potential": {"lattice_angstrom": [[-7.693, 0.0, 0.0], [-3.846, -10.879, 0.0], [2.362, 2.054, 39.711]], "species": ["Nb", "Nb", "Nb", "Si", "Nb", "Nb", "Os", "Nb", "Nb", "Os", "Nb", "Nb", "Nb", "Nb", "Nb", "Si", "Si", "Si", "Si", "Si", "Si", "Si", "Si", "Si", "Si", "Si", "Si", "Si", "Si", "Si", "Si", "Si", "Si", "Si", "Si", "Si", "Si", "Si", "Si", "Si", "Si", "Si", "Si", "Si", "Si", "Si", "Si", "Si", "Si", "Si", "Si", "Si", "Si", "Si", "Si", "Si", "Si", "Si", "Si", "Si", "Si", "Si", "Si", "Si", "Si", "Si", "Si", "Si", "Si", "Si", "Si", "Si", "Si", "Si", "Si", "Si", "Si", "Si", "Si", "Si", "Si", "Si", "Si", "Si", "Si", "Si", "Si", "Si", "Si", "Si", "Si", "Si", "Si", "Si", "Si", "Si", "Si", "Si", "Si", "Si", "Si", "Si", "Si", "Si", "Si", "Si", "Si", "Si", "Si", "Si", "Si", "Si", "Si", "Si", "Si", "Si", "Si", "Si", "Nb", "Nb", "Nb", "Si", "Os", "Nb", "Nb", "Nb", "Nb", "Nb", "Os", "Os", "Si", "Nb", "Nb", "Nb", "Os", "Os", "Os", "Nb", "Nb", "Nb", "Nb", "Nb", "Nb", "Nb", "Nb", "Nb", "Os", "Os", "Os", "Nb", "Nb", "Nb", "Nb", "Nb", "Nb", "Nb", "Nb", "Nb", "Os", "Os", "Os", "Nb", "Nb", "Nb", "Nb", "Nb", "Nb", "Nb", "Nb", "Nb", "Os", "Os", "Os", "Nb", "Nb", "Nb", "Nb", "Nb", "Nb"], "cartesian_positions_angstrom": [[-4.889, -10.0, -14.802], [-4.893, -2.744, -14.801], [-8.715, -6.368, -14.775], [-6.728, -4.612, -13.728], [-5.885, -7.26, -13.696], [-7.736, -1.905, -13.656], [-2.978, -0.971, -13.626], [-3.904, -5.426, -13.624], [-9.785, -10.82, -13.615], [-2.946, -8.142, -13.577], [-7.694, -9.152, -13.577], [-1.994, -3.68, -13.577], [-5.181, -2.751, -12.149], [-8.564, -6.277, -12.138], [-4.883, -9.974, -12.128], [-4.196, -7.311, -11.684], [-1.794, -1.646, -11.652], [-4.172, -0.288, -11.667], [-9.459, -8.836, -11.617], [-7.624, -3.803, -11.511], [-6.902, -0.957, -11.384], [-6.689, -8.039, -11.347], [-3.401, -4.538, -11.154], [-1.752, -3.324, -10.017], [-7.039, -5.973, -9.943], [-5.657, -3.908, -9.892], [-4.501, -6.088, -9.705], [-5.876, -9.447, -9.553], [-3.849, -10.747, -9.493], [-7.755, -10.785, -9.395], [-9.641, -9.44, -9.383], [-5.794, -2.772, -7.787], [-7.595, -6.741, -7.734], [-1.918, -2.706, -7.732], [-7.705, -1.361, -7.684], [-5.754, -8.199, -7.569], [-3.878, -1.429, -7.662], [-3.881, -6.81, -7.594], [-9.57, -8.0, -7.614], [-9.598, -9.49, -5.772], [-5.774, -9.591, -5.714], [-5.785, -4.045, -5.793], [-1.91, -4.082, -5.806], [-7.672, -5.422, -5.787], [-3.866, -5.387, -5.75], [-3.867, -0.027, -5.764], [0.028, -0.001, -5.76], [-7.693, -6.8, -3.846], [-3.846, -6.8, -3.846], [-3.846, -1.36, -3.846], [-7.693, -1.36, -3.846], [-5.77, -2.72, -3.846], [-1.923, -2.72, -3.846], [-5.77, -8.159, -3.846], [-9.616, -8.159, -3.846], [-5.77, -4.08, -1.923], [-1.923, -4.08, -1.923], [-5.77, -9.519, -1.923], [-9.616, -9.519, -1.923], [-3.846, 0.0, -1.923], [0.0, 0.0, -1.923], [-3.846, -5.44, -1.923], [-7.693, -5.44, -1.923], [-3.846, -1.36, 0.0], [-7.693, -1.36, 0.0], [-3.846, -6.8, 0.0], [-7.693, -6.8, 0.0], [-5.77, -8.159, 0.0], [-9.616, -8.159, 0.0], [-1.923, -2.72, 0.0], [-5.77, -2.72, 0.0], [-5.77, -9.519, 1.923], [-9.616, -9.519, 1.923], [-1.923, -4.08, 1.923], [-5.77, -4.08, 1.923], [-3.846, -5.44, 1.923], [-7.693, -5.44, 1.923], [0.0, 0.0, 1.923], [-3.846, 0.0, 1.923], [-3.846, -6.8, 3.846], [-7.693, -6.8, 3.846], [-7.693, -1.36, 3.846], [-3.846, -1.36, 3.846], [-1.923, -2.72, 3.846], [-5.77, -2.72, 3.846], [-9.616, -8.159, 3.846], [-5.77, -8.159, 3.846], [-1.941, -4.106, 5.753], [-5.789, -4.113, 5.755], [-9.596, -9.482, 5.788], [-5.76, -9.512, 5.791], [0.023, 0.04, 5.761], [-3.848, 0.041, 5.74], [-7.701, -5.48, 5.782], [-3.868, -5.491, 5.809], [-7.644, -6.851, 7.72], [-5.81, -2.663, 7.597], [-1.955, -2.59, 7.547], [-3.921, -1.316, 7.629], [-3.83, -6.942, 7.714], [-7.727, -1.289, 7.691], [-5.79, -8.285, 7.823], [-9.584, -8.241, 7.808], [-7.444, -5.2, 9.392], [-1.723, -3.986, 9.34], [-5.43, -3.899, 9.534], [-3.596, -5.375, 9.409], [-6.075, -9.767, 9.746], [-4.173, -0.235, 9.699], [-7.81, -0.092, 9.75], [-9.798, -9.462, 9.868], [-7.987, -6.291, 11.338], [-4.629, -2.206, 11.241], [-1.875, -3.138, 11.51], [-7.161, -1.521, 11.569], [-5.237, -7.03, 11.657], [-7.099, -8.744, 11.641], [-3.423, -5.192, 11.727], [-10.115, -7.64, 11.878], [-6.199, -4.38, 12.068], [-2.608, -0.614, 12.077], [-10.257, -9.955, 12.708], [-8.278, -2.554, 13.445], [-9.142, -5.143, 13.529], [-5.059, -8.882, 13.593], [-5.498, -1.38, 13.579], [-3.564, -3.308, 13.565], [-7.16, -6.992, 13.682], [-8.056, -9.663, 13.616], [-4.363, -6.095, 13.714], [-7.864, -0.262, 14.068], [-10.058, -7.851, 14.697], [-6.336, -4.231, 14.757], [-2.617, -0.722, 14.772], [-4.45, -2.48, 16.059], [-4.412, -9.761, 16.109], [-8.253, -6.109, 16.059], [-7.327, -1.632, 16.178], [-7.292, -8.838, 16.053], [-3.446, -5.167, 16.058], [-9.214, -3.418, 16.056], [-9.252, -10.639, 16.093], [-5.312, -7.044, 16.098], [-6.351, -4.333, 17.315], [-2.552, -0.697, 17.329], [-10.187, -7.95, 17.296], [-8.286, -2.516, 18.607], [-8.282, -9.762, 18.574], [-4.414, -6.135, 18.6], [-11.187, -10.694, 18.618], [-7.338, -7.069, 18.577], [-3.491, -3.435, 18.581], [-5.366, -1.581, 18.598], [-5.367, -8.832, 18.599], [-9.204, -5.212, 18.573], [-6.353, -4.325, 19.844], [-2.511, -0.7, 19.852], [-10.192, -7.95, 19.834], [-4.432, -2.514, 21.098], [-4.433, -9.761, 21.102], [-8.273, -6.141, 21.091], [-7.333, -1.588, 21.12], [-7.343, -8.834, 21.107], [-3.486, -5.216, 21.089], [-9.207, -3.439, 21.096], [-9.213, -10.688, 21.113], [-5.366, -7.064, 21.115], [-6.359, -4.338, 22.374], [-2.496, -0.693, 22.374], [-10.204, -7.955, 22.378], [-8.271, -2.513, 23.629], [-8.279, -9.756, 23.604], [-4.439, -6.145, 23.602], [-11.203, -10.695, 23.618], [-7.337, -7.049, 23.625], [-3.473, -3.438, 23.554], [-5.386, -1.589, 23.597], [-5.388, -8.838, 23.62], [-9.199, -5.212, 23.608]]}, "structure_relaxed_in_r2scan": {"lattice_angstrom": [[-7.693, 0.0, 0.0], [-3.846, -10.879, 0.0], [2.372, 2.04, 39.807]], "species": ["Nb", "Nb", "Nb", "Si", "Nb", "Nb", "Os", "Nb", "Nb", "Os", "Nb", "Nb", "Nb", "Nb", "Nb", "Si", "Si", "Si", "Si", "Si", "Si", "Si", "Si", "Si", "Si", "Si", "Si", "Si", "Si", "Si", "Si", "Si", "Si", "Si", "Si", "Si", "Si", "Si", "Si", "Si", "Si", "Si", "Si", "Si", "Si", "Si", "Si", "Si", "Si", "Si", "Si", "Si", "Si", "Si", "Si", "Si", "Si", "Si", "Si", "Si", "Si", "Si", "Si", "Si", "Si", "Si", "Si", "Si", "Si", "Si", "Si", "Si", "Si", "Si", "Si", "Si", "Si", "Si", "Si", "Si", "Si", "Si", "Si", "Si", "Si", "Si", "Si", "Si", "Si", "Si", "Si", "Si", "Si", "Si", "Si", "Si", "Si", "Si", "Si", "Si", "Si", "Si", "Si", "Si", "Si", "Si", "Si", "Si", "Si", "Si", "Si", "Si", "Si", "Si", "Si", "Si", "Si", "Si", "Nb", "Nb", "Nb", "Si", "Os", "Nb", "Nb", "Nb", "Nb", "Nb", "Os", "Os", "Si", "Nb", "Nb", "Nb", "Os", "Os", "Os", "Nb", "Nb", "Nb", "Nb", "Nb", "Nb", "Nb", "Nb", "Nb", "Os", "Os", "Os", "Nb", "Nb", "Nb", "Nb", "Nb", "Nb", "Nb", "Nb", "Nb", "Os", "Os", "Os", "Nb", "Nb", "Nb", "Nb", "Nb", "Nb", "Nb", "Nb", "Nb", "Os", "Os", "Os", "Nb", "Nb", "Nb", "Nb", "Nb", "Nb"], "cartesian_positions_angstrom": [[-4.886, -9.998, -14.801], [-4.945, -2.756, -14.836], [-8.694, -6.334, -14.797], [-6.733, -4.604, -13.753], [-5.902, -7.241, -13.682], [-7.743, -1.93, -13.683], [-3.004, -0.993, -13.671], [-3.96, -5.398, -13.627], [-9.758, -10.834, -13.643], [-2.938, -8.135, -13.627], [-7.732, -9.129, -13.64], [-2.017, -3.704, -13.613], [-5.26, -2.693, -12.148], [-8.526, -6.321, -12.17], [-4.975, -9.972, -12.182], [-4.144, -7.355, -11.712], [-1.801, -1.666, -11.685], [-4.084, -0.194, -11.709], [-9.504, -8.855, -11.634], [-7.702, -3.821, -11.547], [-6.981, -0.934, -11.419], [-6.731, -8.046, -11.362], [-3.561, -4.497, -11.132], [-1.815, -3.354, -10.041], [-6.997, -5.967, -9.928], [-5.736, -3.865, -9.916], [-4.529, -6.174, -9.735], [-5.881, -9.447, -9.542], [-3.859, -10.74, -9.485], [-7.754, -10.798, -9.406], [-9.648, -9.441, -9.388], [-5.807, -2.765, -7.779], [-7.575, -6.737, -7.733], [-1.934, -2.722, -7.744], [-7.724, -1.366, -7.685], [-5.744, -8.2, -7.557], [-3.884, -1.43, -7.659], [-3.869, -6.808, -7.596], [-9.555, -7.998, -7.618], [-9.597, -9.487, -5.776], [-5.771, -9.596, -5.713], [-5.786, -4.047, -5.791], [-1.911, -4.08, -5.806], [-7.672, -5.425, -5.785], [-3.862, -5.388, -5.75], [-3.87, -0.026, -5.763], [0.032, -0.007, -5.763], [-7.693, -6.8, -3.846], [-3.846, -6.8, -3.846], [-3.846, -1.36, -3.846], [-7.693, -1.36, -3.846], [-5.77, -2.72, -3.846], [-1.923, -2.72, -3.846], [-5.77, -8.159, -3.846], [-9.616, -8.159, -3.846], [-5.77, -4.08, -1.923], [-1.923, -4.08, -1.923], [-5.77, -9.519, -1.923], [-9.616, -9.519, -1.923], [-3.846, 0.0, -1.923], [0.0, 0.0, -1.923], [-3.846, -5.44, -1.923], [-7.693, -5.44, -1.923], [-3.846, -1.36, 0.0], [-7.693, -1.36, 0.0], [-3.846, -6.8, 0.0], [-7.693, -6.8, 0.0], [-5.77, -8.159, 0.0], [-9.616, -8.159, 0.0], [-1.923, -2.72, 0.0], [-5.77, -2.72, 0.0], [-5.77, -9.519, 1.923], [-9.616, -9.519, 1.923], [-1.923, -4.08, 1.923], [-5.77, -4.08, 1.923], [-3.846, -5.44, 1.923], [-7.693, -5.44, 1.923], [0.0, 0.0, 1.923], [-3.846, 0.0, 1.923], [-3.846, -6.8, 3.846], [-7.693, -6.8, 3.846], [-7.693, -1.36, 3.846], [-3.846, -1.36, 3.846], [-1.923, -2.72, 3.846], [-5.77, -2.72, 3.846], [-9.616, -8.159, 3.846], [-5.77, -8.159, 3.846], [-1.939, -4.104, 5.756], [-5.795, -4.114, 5.759], [-9.591, -9.473, 5.786], [-5.751, -9.504, 5.781], [0.03, 0.053, 5.75], [-3.843, 0.049, 5.734], [-7.705, -5.484, 5.789], [-3.865, -5.484, 5.804], [-7.631, -6.853, 7.731], [-5.836, -2.648, 7.588], [-1.951, -2.568, 7.533], [-3.931, -1.314, 7.619], [-3.8, -6.922, 7.709], [-7.734, -1.253, 7.688], [-5.76, -8.27, 7.8], [-9.567, -8.252, 7.813], [-7.434, -5.195, 9.413], [-1.697, -3.957, 9.328], [-5.433, -3.855, 9.533], [-3.609, -5.309, 9.373], [-6.076, -9.734, 9.73], [-4.166, -0.227, 9.688], [-7.806, -0.099, 9.778], [-9.791, -9.46, 9.874], [-8.033, -6.206, 11.407], [-4.553, -2.204, 11.265], [-1.843, -3.175, 11.522], [-7.191, -1.648, 11.526], [-5.228, -7.072, 11.647], [-7.077, -8.7, 11.597], [-3.411, -5.197, 11.69], [-10.074, -7.697, 11.919], [-6.239, -4.274, 12.044], [-2.58, -0.62, 12.108], [-10.251, -9.994, 12.701], [-8.287, -2.557, 13.494], [-9.163, -5.12, 13.576], [-5.103, -8.882, 13.633], [-5.494, -1.378, 13.557], [-3.544, -3.312, 13.59], [-7.141, -6.998, 13.705], [-8.038, -9.635, 13.591], [-4.352, -6.073, 13.706], [-7.84, -0.249, 14.08], [-10.078, -7.865, 14.704], [-6.298, -4.285, 14.726], [-2.616, -0.704, 14.765], [-4.442, -2.499, 16.047], [-4.424, -9.753, 16.133], [-8.24, -6.13, 16.074], [-7.298, -1.663, 16.166], [-7.311, -8.851, 16.085], [-3.448, -5.194, 16.097], [-9.217, -3.425, 16.092], [-9.261, -10.659, 16.09], [-5.321, -7.053, 16.137], [-6.338, -4.331, 17.324], [-2.54, -0.698, 17.331], [-10.194, -7.969, 17.311], [-8.273, -2.529, 18.634], [-8.28, -9.777, 18.598], [-4.422, -6.15, 18.63], [-11.176, -10.701, 18.638], [-7.334, -7.073, 18.623], [-3.474, -3.438, 18.623], [-5.36, -1.6, 18.621], [-5.371, -8.856, 18.632], [-9.22, -5.231, 18.618], [-6.354, -4.338, 19.892], [-2.498, -0.716, 19.894], [-10.202, -7.954, 19.869], [-4.429, -2.52, 21.146], [-4.433, -9.768, 21.152], [-8.277, -6.146, 21.147], [-7.314, -1.601, 21.156], [-7.352, -8.846, 21.149], [-3.475, -5.232, 21.151], [-9.222, -3.446, 21.153], [-9.231, -10.697, 21.153], [-5.367, -7.072, 21.155], [-6.352, -4.342, 22.437], [-2.504, -0.701, 22.417], [-10.202, -7.965, 22.449], [-8.283, -2.527, 23.692], [-8.271, -9.748, 23.661], [-4.439, -6.161, 23.671], [-11.214, -10.703, 23.689], [-7.327, -7.043, 23.674], [-3.463, -3.444, 23.637], [-5.407, -1.601, 23.69], [-5.397, -8.862, 23.67], [-9.198, -5.222, 23.693]]}}, {"contact_face": "(110)", "contact_strains_percent": [5.7, 5.7], "area_angstrom2": 41.8, "formula": "Nb24Os7Si53", "electron_barrier_eV": 0.36, "hole_barrier_eV": 0.75, "interface_energy_J_per_m2": 0.01, "rough_electron_barriers_at_the_semiconductors_upper_and_lower_faces_from_the_field_in_its_middle_eV": [0.51, 0.22], "depth_of_the_deepest_atom_whose_bonding_differs_from_the_bulks_angstrom": 3.8, "k_mesh": [6, 4, 1], "largest_force_eV_per_angstrom": 0.092, "relaxation_settled": true, "thickest_mixed_layer_angstrom": 1.9, "contact_atoms": 31, "contact_atoms_over_3.6_angstrom_from_the_semiconductors": 15, "structure_from_the_learned_potential": {"lattice_angstrom": [[0.0, 5.44, 0.0], [-7.693, 0.0, 0.0], [2.495, 1.552, 37.19]], "species": ["Os", "Os", "Nb", "Nb", "Nb", "Nb", "Si", "Nb", "Si", "Si", "Si", "Nb", "Nb", "Si", "Si", "Si", "Si", "Si", "Si", "Si", "Si", "Si", "Si", "Si", "Si", "Si", "Si", "Si", "Si", "Si", "Si", "Si", "Si", "Si", "Si", "Si", "Si", "Si", "Si", "Si", "Si", "Si", "Si", "Si", "Si", "Si", "Si", "Si", "Si", "Si", "Si", "Si", "Si", "Si", "Si", "Si", "Si", "Si", "Nb", "Os", "Si", "Si", "Si", "Si", "Nb", "Nb", "Nb", "Nb", "Os", "Os", "Nb", "Nb", "Nb", "Nb", "Nb", "Nb", "Os", "Os", "Nb", "Nb", "Nb", "Nb", "Nb", "Nb"], "cartesian_positions_angstrom": [[-4.493, 1.231, -14.591], [-0.619, 3.965, -14.546], [-7.309, 1.268, -13.903], [-5.606, 3.968, -13.506], [-2.54, 2.558, -12.964], [-2.581, -0.142, -12.997], [-7.748, 5.148, -12.032], [-5.307, 1.254, -11.903], [-7.706, 2.736, -11.923], [-4.144, 3.81, -11.35], [-2.595, 1.23, -10.719], [-1.72, 4.001, -10.148], [-6.4, 4.085, -10.136], [-4.212, -0.017, -9.559], [-6.407, 1.414, -9.546], [-0.886, 0.753, -8.999], [-1.793, 2.569, -7.708], [-3.736, 4.032, -7.724], [-5.723, 2.73, -7.719], [-0.036, 4.109, -7.747], [-5.771, 1.361, -5.792], [-1.929, 1.343, -5.723], [-3.833, -0.023, -5.793], [-0.004, -0.0, -5.791], [-3.846, 4.08, -3.846], [0.0, 4.08, -3.846], [-1.923, 2.72, -3.846], [-5.77, 2.72, -3.846], [-1.923, 1.36, -1.923], [-5.77, 1.36, -1.923], [0.0, 0.0, -1.923], [-3.846, 0.0, -1.923], [0.0, 4.08, 0.0], [-3.846, 4.08, 0.0], [-5.77, 2.72, 0.0], [-1.923, 2.72, 0.0], [-5.77, 1.36, 1.923], [-1.923, 1.36, 1.923], [-3.846, 0.0, 1.923], [0.0, 0.0, 1.923], [-3.846, 4.08, 3.846], [0.0, 4.08, 3.846], [-1.923, 2.72, 3.846], [-5.77, 2.72, 3.846], [-1.934, 1.353, 5.754], [-5.762, 1.363, 5.797], [0.004, 0.017, 5.771], [-3.855, -0.013, 5.764], [-7.674, 4.054, 7.659], [-3.878, 4.081, 7.694], [-1.914, 2.718, 7.678], [-5.789, 2.692, 7.763], [-1.821, 1.189, 9.48], [-3.938, 0.128, 9.531], [-7.586, 5.146, 9.734], [-5.844, 1.452, 9.793], [-1.85, 3.113, 10.836], [-3.873, 4.086, 11.274], [-0.166, 1.4, 11.714], [-7.764, 4.176, 11.989], [-5.646, 2.818, 12.123], [-2.272, 5.459, 12.458], [-6.278, 0.126, 13.446], [-1.61, 2.884, 13.485], [-3.974, 4.183, 13.993], [-3.95, 1.464, 14.086], [-6.86, 2.76, 14.557], [-0.972, 0.096, 14.674], [-5.853, 5.509, 15.786], [-2.039, 2.783, 15.796], [-5.002, 2.797, 16.578], [-2.916, 5.506, 16.594], [-0.102, 4.151, 17.352], [-0.099, 1.431, 17.364], [-4.943, 5.511, 18.244], [-2.962, 2.789, 18.232], [-2.011, 5.505, 19.144], [-5.878, 2.788, 19.131], [-6.799, 5.503, 20.091], [-1.102, 2.785, 20.049], [-3.902, 4.153, 20.878], [-3.898, 1.426, 20.878], [-1.157, 5.496, 21.708], [-6.816, 2.783, 21.628]]}, "structure_relaxed_in_r2scan": {"lattice_angstrom": [[0.0, 5.44, 0.0], [-7.693, 0.0, 0.0], [2.48, 1.608, 37.258]], "species": ["Os", "Os", "Nb", "Nb", "Nb", "Nb", "Si", "Nb", "Si", "Si", "Si", "Nb", "Nb", "Si", "Si", "Si", "Si", "Si", "Si", "Si", "Si", "Si", "Si", "Si", "Si", "Si", "Si", "Si", "Si", "Si", "Si", "Si", "Si", "Si", "Si", "Si", "Si", "Si", "Si", "Si", "Si", "Si", "Si", "Si", "Si", "Si", "Si", "Si", "Si", "Si", "Si", "Si", "Si", "Si", "Si", "Si", "Si", "Si", "Nb", "Os", "Si", "Si", "Si", "Si", "Nb", "Nb", "Nb", "Nb", "Os", "Os", "Nb", "Nb", "Nb", "Nb", "Nb", "Nb", "Os", "Os", "Nb", "Nb", "Nb", "Nb", "Nb", "Nb"], "cartesian_positions_angstrom": [[-4.48, 1.268, -14.601], [-0.612, 4.008, -14.597], [-7.29, 1.304, -13.908], [-5.604, 3.97, -13.487], [-2.497, 2.608, -12.952], [-2.558, -0.117, -13.01], [-7.739, 5.13, -12.086], [-5.275, 1.28, -11.916], [-7.67, 2.745, -11.889], [-4.099, 3.865, -11.367], [-2.543, 1.247, -10.722], [-1.688, 4.04, -10.177], [-6.363, 4.145, -10.173], [-4.165, 0.021, -9.544], [-6.315, 1.462, -9.557], [-0.77, 0.741, -9.032], [-1.775, 2.537, -7.756], [-3.755, 4.041, -7.731], [-5.741, 2.743, -7.684], [-0.045, 4.103, -7.77], [-5.78, 1.346, -5.778], [-1.949, 1.361, -5.74], [-3.838, -0.028, -5.787], [-0.027, -0.002, -5.8], [-3.846, 4.08, -3.846], [0.0, 4.08, -3.846], [-1.923, 2.72, -3.846], [-5.77, 2.72, -3.846], [-1.923, 1.36, -1.923], [-5.77, 1.36, -1.923], [0.0, 0.0, -1.923], [-3.846, 0.0, -1.923], [0.0, 4.08, 0.0], [-3.846, 4.08, 0.0], [-5.77, 2.72, 0.0], [-1.923, 2.72, 0.0], [-5.77, 1.36, 1.923], [-1.923, 1.36, 1.923], [-3.846, 0.0, 1.923], [0.0, 0.0, 1.923], [-3.846, 4.08, 3.846], [0.0, 4.08, 3.846], [-1.923, 2.72, 3.846], [-5.77, 2.72, 3.846], [-1.923, 1.321, 5.727], [-5.757, 1.344, 5.771], [0.021, -0.012, 5.793], [-3.854, -0.04, 5.776], [-7.648, 4.028, 7.711], [-3.865, 4.013, 7.694], [-1.887, 2.702, 7.605], [-5.786, 2.618, 7.749], [-1.793, 1.19, 9.369], [-3.87, 0.055, 9.521], [-7.741, 5.068, 9.822], [-5.85, 1.301, 9.726], [-2.046, 2.663, 11.156], [-3.808, 4.094, 11.366], [0.198, 1.474, 11.746], [-8.097, 4.219, 12.141], [-5.776, 3.314, 12.309], [-2.285, 5.838, 12.486], [-6.33, 0.031, 13.492], [-1.574, 2.691, 13.626], [-3.948, 4.334, 14.061], [-4.045, 1.609, 14.066], [-6.877, 2.929, 14.699], [-0.983, 0.232, 14.747], [-5.86, 5.68, 15.839], [-2.084, 2.948, 15.89], [-4.963, 2.902, 16.61], [-2.92, 5.635, 16.627], [-0.082, 4.276, 17.443], [-0.088, 1.557, 17.45], [-4.916, 5.621, 18.319], [-2.978, 2.907, 18.321], [-2.003, 5.625, 19.219], [-5.868, 2.905, 19.201], [-6.794, 5.607, 20.125], [-1.093, 2.881, 20.11], [-3.918, 4.255, 20.946], [-3.915, 1.526, 20.942], [-1.136, 5.59, 21.797], [-6.808, 2.893, 21.713]]}}], "notes_on_the_results": {"notes": ["in all of its cells the two crystals have mixed, so the interface isn't abrupt: the barrier there is that of the mixed layer found, and not of the contact's own crystal and face, and the interface energy includes the heat of that reaction, as far as this thin cell and short search let it go", "the search could add or remove atoms at the chemical potentials given, as if from a reservoir, and the interface energy includes what that gained; had the two crystals been their only source, with pure elements left over, the same cells would give 0.36 J/m², or less if those elements reacted in turn"]}, "run_times": ["structure search with the learned potential PET-MAD, 4 runs (84 to 182 atoms): 575 to 964 s each on 16 vCPUs (AMD EPYC).", "r²SCAN relaxation in our DFT code, 4 runs (84 to 182 atoms): 115 to 818 s each on 16 vCPUs (AMD EPYC, Intel Xeon).", "r²SCAN single point in our DFT code (182 atoms): 877 s on 16 vCPUs (AMD EPYC).", "r²SCAN single point in our DFT code, 3 runs (84 to 179 atoms): 76 to 261 s each on 16 vCPUs (AMD EPYC, Intel Xeon)."]}